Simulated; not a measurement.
{"formula": "Pd3PtIn2Te6", "space_group": "P-3m1", "property": "band gap", "method": {"name": "HSE06, without phonons or spin–orbit coupling, but for the values that name the coupling", "program": "dft", "known_error": "In our tests HSE06 closed several narrow gaps, of up to 0.3 eV, and an optical one of 0.75 eV. A zero can also be false where the real crystal has a lower symmetry."}, "notes": ["The calculation keeps the crystal's symmetry, so it could miss a gap that needs orbitals or charges to order, or atoms to pair."], "values": {"band_gap_eV": 0.0, "band_gap_with_spin_orbit_eV": 0.0}, "structure": {"cell": {"a": 7.987, "c": 5.372}, "sites": [["Pd", "3e", 0.5, 0, 0], ["Pt", "1a", 0, 0, 0], ["In", "2d", "1/3", "2/3", 0.2999], ["Te", "6i", 0.1697, 0.8303, 0.7478]], "relaxed_in": "r²SCAN+rVV10", "starting_structure": "a calculated one from the Open Quantum Materials Database"}, "ground_state": {"method": "r²SCAN+rVV10", "program": "dft", "energy_above_hull_meV_per_atom": 17, "band_gap_eV": 0.0, "band_gap_with_spin_orbit_eV": 0.0, "magnetic_order": "none"}, "notes_on_the_results": {"notes": ["When HSE06 is made self-consistent with spin–orbit coupling, there is still no gap."]}, "run_times": {"this_property": ["HSE06 single point with band energies (12 atoms, 60 k-points, bands at 7 k-points): 51 s on 16 vCPUs (AMD EPYC).", "HSE06 single point (12 atoms, 60 k-points): 29 s on 16 vCPUs (AMD EPYC).", "r²SCAN+SOC single point with band energies (12 atoms, 150 k-points, with a search for the band edges over many further k-points): 22 s on 16 vCPUs (AMD EPYC).", "HSE06+SOC single point with band energies (12 atoms, 60 k-points, bands at 3 k-points): 7.8 min on 16 vCPUs (AMD EPYC).", "r²SCAN single point (12 atoms, 36 k-points): 11 s on 4 vCPUs (AMD EPYC).", "r²SCAN single point (12 atoms, 432 k-points): 12 s on 16 vCPUs (AMD EPYC).", "r²SCAN single point with band energies (12 atoms, 180 k-points, bands at 118 k-points): 20 s on 16 vCPUs (AMD EPYC).", "Together these used 2.7 vCPU-hours."]}}